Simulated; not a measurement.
{"material": "In(101) on Hf-ended SrHfO₃(101) (orthorhombic perovskite structure)", "family": "metal films on oxides and halides", "design": {"metal": "In(101)", "substrate": "SrHfO3(101):Hf"}, "interface": "In(101) on Hf-ended SrHfO₃(101) (orthorhombic perovskite structure)", "metal_structure": "body-centred tetragonal", "model": "A clean film on a clean face, at 0 K. It is strained to a common cell with at least six of its atoms to a layer, and never to a smaller one or a multiple of that, even where the two lattices match, so it usually meets the face at many different sites. The work of adhesion is the work to part them, or twice the metal's surface energy if that is less. The contact angle follows from it by the Young–Dupré equation.", "method": "r²SCAN+rVV10 with PAW at 450 eV, in the DFT code. The learned potential PET-MAD searched for the face's reconstruction and the film's placing, and DFT relaxed the lowest that it found, with the ceramic's lower half held and the film's outer layers rigid. There is no dipole correction. Each material's crystal and surface energy, and an insulator's band edges, were calculated once beforehand, and aren't among this design's timed runs.", "check_against_measurements": {"summary": "The work of adhesion was compared with published wetting, mostly read at second hand (Harding 1970, Ogino 1973, Li 1992, Gladkikh 2015, and others). Nearly all is of liquid drops, whose works were divided by 0.78, the median ratio of the liquids' measured tensions to the calculated surface energies. On 46 pairs, changes were 0.73 J/m² off, against 0.84 for predicting none, but changes of substrate alone were no better than predicting none, and Fe, Co and Ni on silica came out about 1 J/m² too low. So the least change is supported only for a change of metal. A single contact angle, fitted to all pairs, does better, at 0.60. Pairs that reacted in the laboratory were left out, though some are allowed here, such as Ti on MgO. The angle was not scored, and the height and the barrier are unchecked. Three pairs that were found later, on Y₂O₃ and BaTiO₃, were missed by 0.4 to 0.6 J/m², and leave those figures nearly as they are. Only 16 of the listed crystals were compared, so the rest are unchecked, as are films of Sb, Bi and compounds.", "properties": {"work of adhesion": {"bar": "missed, with an error in a change of 0.73 J/m² where at most 0.45 was allowed, and 73% of signs right where 80% were needed", "least_change_taken_as_resolved": "0.8 J/m²"}}, "failed": {"a work of adhesion's change between two substrates": "an error in a change of 0.68 J/m², against a bar of 0.45 and 0.60 for predicting no change"}}, "warnings": ["This face's ending names its highest atoms, or an ionic crystal's highest cation, which needn't make up its whole outer plane."], "caution": "Some of these results are doubtful; see the notes after them.", "work_of_adhesion_J_per_m2": 0.75, "work_to_part_J_per_m2": 0.75, "work_to_part_before_sides_relax_J_per_m2": 0.94, "work_to_part_by_PET_MAD_J_per_m2": 0.37, "contact_angle_degrees": 63, "metal_surface_energy_J_per_m2": 0.52, "ceramic_surface_energy_mean_of_both_faces_J_per_m2": 1.5, "first_layer_above_highest_ceramic_atom_angstrom": 2.41, "first_layer_to_nearest_ceramic_atom": {"In–O": {"least_angstrom": 2.32, "mean_angstrom": 2.91}, "In–Hf": {"least_angstrom": 3.2, "mean_angstrom": 3.41}, "In–Sr": {"least_angstrom": 4.61, "mean_angstrom": 5.03}}, "in_the_top_angstrom_of_a_cell_of_the_bare_face": "8 O and 4 Hf", "area_angstrom2": 132.8, "film_principal_strains": [0.0538, -0.0526], "angle_as_laid_between_film_shortest_in_plane_bond_and_face_shortest_repeat_degrees": 21.8, "k_mesh": [3, 2, 1], "electron_barrier_with_HSE06_edges_eV": 2.19, "ceramic_HSE06_gap_on_its_mesh_eV": 5.88, "barrier_range_over_the_middle_atoms_eV": 0.16, "barrier_definition": "The bulk's HSE06 conduction edge, lined up on the electrostatic potential at the slab's middle atoms, less the slab's r²SCAN+rVV10 Fermi level. The range is the span of those atoms' line-ups. That span is between single sites of a thin, relaxed slab, and isn't the mean's error. In 173 test designs the innermost atoms alone moved the mean by at most about 0.25 eV.", "bulk_HSE06_and_r2SCAN_edges_seconds_on_16_CPUs": 79, "crystals": ["SrHfO₃ is indexed in Pnma, with a = 5.781 Å, b = 8.139 Å, c = 5.754 Å, as DFT relaxed it. It started from the Materials Project's entry mp-3378, which PET-MAD relaxed first."], "structure_relaxed_by_PET_MAD": {"cell_angstrom": [[8.156, 0.0, 0.0], [0.0, 16.279, 0.0], [0.0, 0.0, 32.28]], "elements": ["O", "O", "O", "O", "O", "O", "O", "O", "Hf", "Hf", "Hf", "Hf", "Hf", "Hf", "Hf", "Hf", "O", "O", "O", "O", "O", "O", "O", "O", "Sr", "Sr", "Sr", "Sr", "O", "O", "O", "O", "O", "O", "O", "O", "Sr", "Sr", "Sr", "Sr", "O", "O", "O", "O", "O", "O", "O", "O", "Hf", "Hf", "Hf", "Hf", "Hf", "Hf", "Hf", "Hf", "O", "O", "O", "O", "O", "O", "O", "O", "Sr", "Sr", "Sr", "Sr", "O", "O", "O", "O", "O", "O", "O", "O", "Sr", "Sr", "Sr", "Sr", "O", "O", "O", "O", "O", "O", "O", "O", "Hf", "Hf", "Hf", "Hf", "Hf", "Hf", "Hf", "Hf", "O", "O", "O", "O", "O", "O", "O", "O", "Sr", "Sr", "Sr", "Sr", "O", "O", "O", "O", "O", "O", "O", "O", "Sr", "Sr", "Sr", "Sr", "In", "In", "In", "In", "In", "In", "In", "In", "In", "In", "In", "In", "In", "In", "In", "In", "In", "In", "In", "In", "In", "In", "In", "In", "In", "In", "In", "In", "In", "In", "In", "In", "In", "In", "In", "In", "In", "In", "In", "In", "In", "In", "In", "In", "In", "In", "In", "In", "In", "In", "In", "In", "In", "In", "In", "In"], "positions_angstrom": [[2.196, 6.114, 16.031], [1.946, 14.24, 16.112], [4.124, 3.944, 15.699], [4.121, 12.19, 15.94], [4.101, 0.003, 15.976], [4.127, 8.36, 15.942], [6.31, 2.014, 16.012], [6.393, 10.195, 15.928], [2.074, 8.147, 15.638], [2.046, 16.257, 15.639], [6.166, 8.145, 15.661], [6.158, -0.029, 15.617], [6.15, 4.079, 15.658], [6.173, 12.242, 15.595], [2.084, 4.068, 15.662], [2.069, 12.232, 15.638], [6.076, 6.111, 15.359], [6.126, 14.247, 15.234], [0.053, 8.045, 15.351], [0.025, 16.23, 15.313], [0.046, 4.152, 15.409], [0.04, 12.286, 15.315], [2.014, 2.023, 15.35], [1.997, 10.188, 15.32], [4.059, 2.076, 13.811], [4.054, 10.156, 13.806], [-0.028, 2.063, 13.796], [-0.046, 10.173, 13.792], [2.243, 4.398, 13.691], [2.348, 12.552, 13.692], [2.358, 7.824, 13.701], [2.342, 15.939, 13.698], [5.85, 0.334, 13.681], [5.898, 8.438, 13.704], [5.998, 3.737, 13.692], [5.862, 11.879, 13.666], [0.105, 6.087, 13.707], [0.128, 14.249, 13.667], [4.205, 6.065, 13.652], [4.231, 14.248, 13.568], [6.374, 6.101, 12.023], [6.366, 14.245, 12.009], [0.047, 3.762, 11.852], [0.046, 11.925, 11.896], [0.044, 0.288, 11.905], [0.048, 8.423, 11.898], [2.413, 2.034, 11.897], [2.408, 10.175, 11.893], [6.171, 8.123, 11.615], [6.17, 16.276, 11.607], [2.077, 8.134, 11.612], [2.078, 16.28, 11.613], [2.071, 4.074, 11.615], [2.079, 12.211, 11.611], [6.181, 4.077, 11.609], [6.173, 12.214, 11.602], [1.756, 6.107, 11.406], [1.755, 14.246, 11.407], [4.125, 7.858, 11.405], [4.121, 15.986, 11.399], [4.126, 4.355, 11.454], [4.123, 12.494, 11.394], [5.941, 2.036, 11.29], [5.954, 10.169, 11.299], [8.139, 2.034, 9.743], [8.139, 10.174, 9.743], [4.013, 2.034, 9.701], [4.013, 10.174, 9.701], [6.409, 4.384, 9.592], [6.409, 12.524, 9.592], [6.409, 7.823, 9.592], [6.409, 15.962, 9.592], [1.866, 0.301, 9.585], [1.866, 8.44, 9.585], [1.866, 3.768, 9.586], [1.866, 11.907, 9.586], [4.247, 6.104, 9.549], [4.247, 14.244, 9.549], [0.141, 6.104, 9.475], [0.141, 14.243, 9.475], [2.399, 6.104, 7.832], [2.399, 14.243, 7.832], [4.136, 3.692, 7.738], [4.136, 11.832, 7.738], [4.136, 0.376, 7.739], [4.136, 8.515, 7.739], [6.572, 2.034, 7.79], [6.572, 10.174, 7.79], [2.1, 8.16, 7.498], [2.1, 0.021, 7.498], [2.1, 4.048, 7.498], [2.1, 12.187, 7.498], [6.171, 8.126, 7.513], [6.171, 16.265, 7.513], [6.171, 4.082, 7.513], [6.171, 12.221, 7.513], [5.749, 6.104, 7.35], [5.749, 14.243, 7.35], [0.062, 7.766, 7.348], [0.062, 15.906, 7.348], [0.062, 4.441, 7.348], [0.062, 12.58, 7.348], [1.788, 2.034, 7.154], [1.788, 10.174, 7.154], [4.154, 2.034, 5.717], [4.154, 10.173, 5.717], [7.92, 2.034, 5.688], [7.92, 10.174, 5.688], [2.281, 4.416, 5.5], [2.281, 12.555, 5.5], [2.281, 7.792, 5.5], [2.281, 15.931, 5.5], [6.045, 0.331, 5.519], [6.045, 8.47, 5.519], [6.045, 3.737, 5.519], [6.045, 11.876, 5.519], [0.37, 6.104, 5.574], [0.37, 14.243, 5.574], [4.061, 6.103, 5.59], [4.061, 14.243, 5.59], [6.69, 10.554, 18.324], [9.718, 14.104, 18.438], [9.446, 17.566, 18.682], [8.161, 20.618, 18.687], [8.184, 24.24, 18.709], [12.543, 12.62, 18.368], [12.183, 16.078, 18.35], [11.912, 19.664, 18.671], [10.591, 22.454, 18.349], [9.831, 27.124, 18.682], [6.801, 14.781, 18.61], [6.404, 18.147, 18.36], [5.609, 22.385, 18.702], [12.229, 25.146, 18.372], [6.153, 13.713, 21.381], [8.46, 16.079, 21.331], [7.738, 19.466, 21.49], [7.224, 23.072, 21.433], [6.573, 26.464, 21.46], [11.32, 14.789, 21.395], [10.767, 18.39, 21.42], [10.075, 21.779, 21.436], [9.578, 25.396, 21.361], [8.966, 12.466, 21.344], [5.47, 17.094, 21.368], [13.06, 20.741, 21.414], [12.397, 24.129, 21.422], [11.928, 27.734, 21.325], [5.409, 11.898, 24.081], [7.74, 14.223, 24.081], [7.157, 17.712, 24.081], [6.574, 21.2, 24.081], [5.992, 24.688, 24.081], [10.652, 13.06, 24.081], [10.07, 16.549, 24.081], [9.487, 20.037, 24.081], [8.905, 23.525, 24.081], [8.322, 27.014, 24.081], [12.983, 15.386, 24.081], [12.4, 18.874, 24.081], [11.818, 22.362, 24.081], [11.235, 25.851, 24.081], [7.214, 12.474, 26.78], [9.544, 14.799, 26.78], [8.961, 18.287, 26.78], [8.379, 21.776, 26.78], [7.796, 25.264, 26.78], [12.457, 13.636, 26.78], [11.874, 17.125, 26.78], [11.292, 20.613, 26.78], [10.709, 24.101, 26.78], [10.126, 27.589, 26.78], [6.631, 15.962, 26.78], [6.048, 19.45, 26.78], [5.466, 22.938, 26.78], [13.04, 26.427, 26.78]]}, "structure_relaxed_by_DFT": {"cell_angstrom": [[8.156, 0.0, 0.0], [0.0, 16.279, 0.0], [0.0, 0.0, 32.28]], "elements": ["O", "O", "O", "O", "O", "O", "O", "O", "Hf", "Hf", "Hf", "Hf", "Hf", "Hf", "Hf", "Hf", "O", "O", "O", "O", "O", "O", "O", "O", "Sr", "Sr", "Sr", "Sr", "O", "O", "O", "O", "O", "O", "O", "O", "Sr", "Sr", "Sr", "Sr", "O", "O", "O", "O", "O", "O", "O", "O", "Hf", "Hf", "Hf", "Hf", "Hf", "Hf", "Hf", "Hf", "O", "O", "O", "O", "O", "O", "O", "O", "Sr", "Sr", "Sr", "Sr", "O", "O", "O", "O", "O", "O", "O", "O", "Sr", "Sr", "Sr", "Sr", "O", "O", "O", "O", "O", "O", "O", "O", "Hf", "Hf", "Hf", "Hf", "Hf", "Hf", "Hf", "Hf", "O", "O", "O", "O", "O", "O", "O", "O", "Sr", "Sr", "Sr", "Sr", "O", "O", "O", "O", "O", "O", "O", "O", "Sr", "Sr", "Sr", "Sr", "In", "In", "In", "In", "In", "In", "In", "In", "In", "In", "In", "In", "In", "In", "In", "In", "In", "In", "In", "In", "In", "In", "In", "In", "In", "In", "In", "In", "In", "In", "In", "In", "In", "In", "In", "In", "In", "In", "In", "In", "In", "In", "In", "In", "In", "In", "In", "In", "In", "In", "In", "In", "In", "In", "In", "In"], "positions_angstrom": [[2.19, 6.114, 15.959], [1.989, 14.25, 16.075], [4.134, 3.944, 15.712], [4.116, 12.169, 15.72], [4.126, 0.038, 15.903], [4.119, 8.355, 15.89], [6.344, 2.027, 15.934], [6.376, 10.184, 15.902], [2.063, 8.154, 15.607], [2.065, 16.264, 15.612], [6.164, 8.131, 15.632], [6.186, -0.026, 15.598], [6.164, 4.09, 15.632], [6.17, 12.243, 15.596], [2.086, 4.068, 15.629], [2.073, 12.226, 15.622], [6.089, 6.112, 15.312], [6.148, 14.25, 15.254], [0.045, 8.053, 15.314], [0.049, 16.228, 15.273], [0.056, 4.157, 15.357], [0.041, 12.286, 15.305], [2.018, 2.028, 15.312], [1.986, 10.186, 15.298], [4.077, 2.06, 13.815], [4.069, 10.193, 13.833], [-0.038, 2.057, 13.784], [-0.058, 10.19, 13.785], [2.276, 4.401, 13.672], [2.289, 12.581, 13.664], [2.352, 7.812, 13.677], [2.361, 15.925, 13.679], [5.872, 0.328, 13.669], [5.883, 8.443, 13.687], [5.977, 3.744, 13.677], [5.927, 11.872, 13.651], [0.127, 6.094, 13.679], [0.144, 14.233, 13.671], [4.208, 6.076, 13.628], [4.237, 14.217, 13.607], [6.382, 6.102, 12.003], [6.383, 14.243, 11.998], [0.053, 3.77, 11.844], [0.052, 11.91, 11.851], [0.054, 0.294, 11.882], [0.051, 8.426, 11.882], [2.421, 2.034, 11.885], [2.423, 10.176, 11.884], [6.172, 8.129, 11.614], [6.176, 16.27, 11.61], [2.086, 8.139, 11.613], [2.089, 16.273, 11.612], [2.081, 4.073, 11.61], [2.083, 12.215, 11.612], [6.182, 4.076, 11.608], [6.179, 12.213, 11.604], [1.769, 6.106, 11.384], [1.768, 14.247, 11.369], [4.13, 7.851, 11.381], [4.132, 15.995, 11.377], [4.132, 4.353, 11.419], [4.131, 12.495, 11.397], [5.948, 2.035, 11.288], [5.951, 10.168, 11.287], [8.139, 2.034, 9.743], [8.139, 10.174, 9.743], [4.013, 2.034, 9.701], [4.013, 10.174, 9.701], [6.409, 4.384, 9.592], [6.409, 12.524, 9.592], [6.409, 7.823, 9.592], [6.409, 15.962, 9.592], [1.866, 0.301, 9.585], [1.866, 8.44, 9.585], [1.866, 3.768, 9.586], [1.866, 11.907, 9.586], [4.247, 6.104, 9.549], [4.247, 14.244, 9.549], [0.141, 6.104, 9.475], [0.141, 14.243, 9.475], [2.399, 6.104, 7.832], [2.399, 14.243, 7.832], [4.136, 3.692, 7.738], [4.136, 11.832, 7.738], [4.136, 0.376, 7.739], [4.136, 8.515, 7.739], [6.572, 2.034, 7.79], [6.572, 10.174, 7.79], [2.1, 8.16, 7.498], [2.1, 0.021, 7.498], [2.1, 4.048, 7.498], [2.1, 12.187, 7.498], [6.171, 8.126, 7.513], [6.171, 16.265, 7.513], [6.171, 4.082, 7.513], [6.171, 12.221, 7.513], [5.749, 6.104, 7.35], [5.749, 14.243, 7.35], [0.062, 7.766, 7.348], [0.062, 15.906, 7.348], [0.062, 4.441, 7.348], [0.062, 12.58, 7.348], [1.788, 2.034, 7.154], [1.788, 10.174, 7.154], [4.154, 2.034, 5.717], [4.154, 10.173, 5.717], [7.92, 2.034, 5.688], [7.92, 10.174, 5.688], [2.281, 4.416, 5.5], [2.281, 12.555, 5.5], [2.281, 7.792, 5.5], [2.281, 15.931, 5.5], [6.045, 0.331, 5.519], [6.045, 8.47, 5.519], [6.045, 3.737, 5.519], [6.045, 11.876, 5.519], [0.37, 6.104, 5.574], [0.37, 14.243, 5.574], [4.061, 6.103, 5.59], [4.061, 14.243, 5.59], [6.61, 10.514, 18.249], [9.764, 14.139, 18.396], [9.46, 17.686, 18.608], [8.153, 20.824, 18.68], [8.363, 24.397, 18.644], [12.736, 12.848, 18.496], [12.201, 16.141, 18.341], [11.955, 19.695, 18.532], [10.688, 22.476, 18.248], [9.822, 27.287, 18.7], [6.975, 15.097, 18.697], [6.453, 18.258, 18.291], [5.629, 22.594, 18.652], [12.117, 25.279, 18.289], [6.03, 13.772, 21.26], [8.417, 16.251, 21.253], [7.626, 19.451, 21.316], [7.221, 23.19, 21.279], [6.47, 26.481, 21.29], [11.151, 14.81, 21.236], [10.72, 18.555, 21.269], [9.995, 21.793, 21.258], [9.591, 25.442, 21.26], [8.776, 12.506, 21.226], [5.31, 17.109, 21.216], [13.05, 20.828, 21.234], [12.347, 24.129, 21.255], [11.862, 27.822, 21.201], [5.444, 11.849, 23.845], [7.774, 14.174, 23.845], [7.192, 17.662, 23.845], [6.609, 21.151, 23.845], [6.026, 24.639, 23.845], [10.687, 13.012, 23.845], [10.104, 16.5, 23.845], [9.522, 19.988, 23.845], [8.939, 23.476, 23.845], [8.357, 26.964, 23.845], [13.017, 15.337, 23.845], [12.435, 18.825, 23.845], [11.852, 22.314, 23.845], [11.27, 25.802, 23.845], [7.248, 12.425, 26.544], [9.578, 14.75, 26.544], [8.996, 18.238, 26.544], [8.413, 21.727, 26.544], [7.831, 25.215, 26.544], [12.492, 13.587, 26.544], [11.909, 17.076, 26.544], [11.326, 20.564, 26.544], [10.744, 24.052, 26.544], [10.161, 27.54, 26.544], [6.666, 15.913, 26.544], [6.083, 19.401, 26.544], [5.5, 22.889, 26.544], [13.074, 26.378, 26.544]]}, "notes_on_the_results": {"warnings": ["The first layer's atoms have moved sideways against one another by 0.6 Å in rms, so that layer has turned or rearranged under the rest of the film, and the results are for that structure. In PET-MAD this placing takes 0.37 J/m² to part, against a median of 0.37 for all 16."]}, "run_times": ["search of a film's placings with PET-MAD (176 atoms): 136 s on 16 vCPUs (AMD EPYC).", "r²SCAN+rVV10 relaxation of a slab, 5 runs (56 to 176 atoms): 43 to 930 s each on 16 vCPUs (AMD EPYC, Intel Xeon).", "r²SCAN+rVV10 levels of a slab (176 atoms): 192 s on 16 vCPUs (AMD EPYC)."]}